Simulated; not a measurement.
{"formula": "Ti3Pd4Zn4", "space_group": "Immm", "property": "orbital make-up of the electronic states", "method": {"name": "r²SCAN, with Löwdin's projections of the states", "program": "our DFT code", "known_error": "In our tests on 61 crystals, our DFT code and VASP agreed within 0.05 eV on a centre and 1 point on a share nine times in ten, but another choice of orbitals often changes a share by 10 to 60% of itself, and typically moves a centre by 0.1 eV, or by 0.3 for an early metal's d and 0.7 for a metal's p."}, "notes": ["Our DFT code projects the states on free atoms' orbitals, made orthogonal by Löwdin's method, and our own script averages over energy, so counts and shares are approximate.", "A shell's centre is the mean energy of the middle 80% of its filled states, over all its element's atoms, and its marks are the means around their 10% and 90% points. Its count includes its share of the bonds, so a formally empty shell has one too.", "In our tests against measurement (in arXiv:1505.05245 and arXiv:2007.11150), r²SCAN put the d states of Zn and Cd 1.6 to 3.2 eV too high.", "Energies are from the Fermi level, and states are counted down to −12 eV, or −17 for Ti 3d and Zn 3d. A shell may have gaps between its marks, so its centre is a mean and needn't be a level. Weight in a distant band can pull a mark far out, and the centre too.", "Densities of states are of both spins, and are converged to about 5%, except beside narrow peaks and in dips. Those at the Fermi level are averaged over about 0.1 eV, so beside a steep edge they take in its tail.", "The rest of the states lies in shells that aren't named, such as most elements' outer s, or in no orbital, as between the atoms. Most metals' empty p shells aren't projected on, so their neighbours' counts and shares take in part of that weight."], "caution": "The crystal's structure or ground state is in some doubt; see the notes after the results.", "values": {"filled_shells": {"Ti 3d": {"electrons_per_atom": 2.9, "centre_eV": -2.16, "lower_mark_eV": -5.1, "upper_mark_eV": -0.3}, "Pd 4d": {"electrons_per_atom": 9.3, "centre_eV": -3.93, "lower_mark_eV": -5.3, "upper_mark_eV": -2.5}, "Zn 3d": {"electrons_per_atom": 10.0, "centre_eV": -7.76, "lower_mark_eV": -8.2, "upper_mark_eV": -7.3}}, "states_at_the_fermi_level_per_eV_per_atom": 0.23, "mean_states_per_eV_per_atom_in_ranges_from_the_fermi_level": {"−1.5 to 0 eV": 0.5, "−0.3 to 0 eV": 0.37, "0 to 0.3 eV": 0.48, "0 to 1.5 eV": 1.03}, "shares_at_the_fermi_level_percent": {"Ti 3d": 58, "Pd 4d": 11, "Zn 3d": 1, "the rest": 30}, "states_at_the_fermi_level_per_eV_per_atom_of_its_element": {"Ti 3d": 0.5, "Pd 4d": 0.072, "Zn 3d": 0.005}}, "structure": {"cell": {"a": 3.191, "b": 3.302, "c": 30.856}, "sites": [["Ti", "2a", 0, 0, 0], ["Ti", "4i", 0, 0, 0.3625], ["Pd", "4i", 0, 0, 0.1829], ["Pd", "4i", 0, 0, 0.4532], ["Zn", "4i", 0, 0, 0.0907], ["Zn", "4i", 0, 0, 0.2717]], "relaxed_in": "r²SCAN", "starting_structure": "a calculated one from the Alexandria database"}, "ground_state": {"method": "r²SCAN", "program": "our DFT code", "energy_above_hull_meV_per_atom": 38, "magnetic_order": "antiferromagnetic"}, "notes_on_the_results": {"notes": ["Within 1.5 eV of the Fermi level the density of states, per eV and atom and averaged over about 0.1 eV, is highest (1.33) at +1.30 eV. Within 1.5 eV of the Fermi level it is lowest (0.23) at −0.05 eV.", "The remaining notes are on the crystal's structure and ground state.", "DFT often gives a metal weak moments that the real one lacks, so this one's may not be real."]}, "run_times": {"this_property": ["Our DFT code, r²SCAN single point with density of states (22 atoms, 726 k-points, 4,410-point k-mesh for the density of states, spin-polarised): 8.3 min on 16 vCPUs (AMD EPYC)."]}}